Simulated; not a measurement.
{"formula": "CsCeBeSe4", "space_group": "P2_1/m", "property": "orbital make-up of the electronic states", "method": {"name": "r²SCAN+rVV10, with Löwdin's projections of the states", "program": "our DFT code", "known_error": "In our tests on 61 crystals, our DFT code and VASP agreed within 0.05 eV on a centre and 1 point on a share nine times in ten, but another choice of orbitals often changes a share by 10 to 60% of itself, and typically moves a centre by 0.1 eV, or by 0.3 for an early metal's d and 0.7 for a metal's p."}, "notes": ["Our DFT code projects the states on free atoms' orbitals, made orthogonal by Löwdin's method, and our own script averages over energy, so counts and shares are approximate.", "The remaining notes are on the crystal's structure and ground state.", "r²SCAN leaves the 4f electron of trivalent Ce at the Fermi level, which can make an insulator a metal. A partly filled 4f shell has several states in r²SCAN, and a calculation can end in one that is up to 0.1 eV per atom above the lowest.", "r²SCAN+rVV10 can give a metal moments that are too large, or that the real one lacks, and can choose the wrong order."], "caution": "The crystal's structure or ground state is in some doubt; see the notes after the results.", "values": {"filled_shells": null, "shares_at_the_fermi_level_percent": null}, "structure": {"cell": {"a": 7.051, "b": 5.773, "c": 9.931, "beta": 104.58}, "sites": [["Cs", "2e", 0.2368, 0.25, 0.0389], ["Ce", "2e", 0.2633, 0.25, 0.5536], ["Be", "2e", 0.7376, 0.25, 0.6611], ["Se", "2e", 0.5505, 0.25, 0.8041], ["Se", "2e", 0.5973, 0.25, 0.4347], ["Se", "4f", 0.0058, 0.0038, 0.3019]], "relaxed_in": "r²SCAN+rVV10", "starting_structure": "a calculated one from the Alexandria database"}, "ground_state": {"method": "r²SCAN+rVV10", "program": "our DFT code", "energy_above_hull_meV_per_atom": 57, "magnetic_order": "ferromagnetic", "kind_of_order_is_decided_in_this_method": false}, "notes_on_the_results": {"notes": ["A run for this analysis departs from the ground state's: a moment differs by 0.25 μB. So one of the two isn't converged, or they are in different states. For that reason its figures, which follow, don't count as the crystal's values. Filled states per atom, of the shells that this analysis covers, with their centre, and in brackets their mean energies around the 10% and the 90% mark: Cs 5p, 6.0 electrons at −8.56 eV (−8.77 to −8.29); Ce 5d, 2.1 electrons at −3.85 eV (−12.08 to −1.67); Ce 4f, 1.1 electrons at −1.34 eV (−2.55 to −0.24); Se 4p, 4.4 electrons at −2.59 eV (−4.69 to −1.19). Energies are from the Fermi level, and states are counted down to −12 eV, or −17 for Cs 5p, Ce 5d and Se 4p. A shell may have gaps between its marks, and a little weight in a distant band can pull either one far out. The d shell of Ce is wide enough to take in part of its neighbours' states, so its count can be too high.", "A run for this analysis departs from the ground state's: a moment differs by 0.25 μB. So one of the two isn't converged, or they are in different states. For that reason its figures, which follow, don't count as the crystal's values. States at the Fermi level, per eV and per atom of each element: Ce 5d 0.021, Ce 4f 1.824 and Se 4p 0.046. So the states there are 1% Ce 5d, 88% Ce 4f, 9% Se 4p and 2% in other orbitals. All the states, of both spins, per eV and atom: 0.295 at the Fermi level. Below it they average 0.112 over 0.3 eV and 0.440 over 1.5 eV, and above it 3.491 and 1.359. Averaged over about 0.1 eV, the curve that gives those means has 0.538 at its own Fermi level, so the figures at the Fermi level depend much on how the states are smeared and sampled. Within 1.5 eV of the Fermi level, and averaged over about 0.1 eV, that density is highest (4.98) at +0.25 eV, and stays above half of that from +0.12 to +0.53 eV. It is lowest (0.073) at +1.30 eV. The empty d shell of Cs isn't projected on, though those of Ca, Sr and Ba are. So the other atoms' figures take in part of that weight, and can read up to about a fifth higher than they would beside one of those three.", "The remaining notes are on the crystal's structure and ground state.", "The magnetic order is undecided, since the lowest states are too close to rank with confidence."]}, "run_times": {"this_property": ["Our DFT code, r²SCAN+rVV10 single point with density of states, 4 runs (14 atoms, 840-point k-mesh for the density of states, spin-polarised): from 4.4 min (120 k-points) to 8.7 min (480 k-points) on 16 vCPUs, summing to 25 min."]}}